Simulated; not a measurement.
{"formula": "MgNi4P2", "space_group": "P4_2/mnm", "property": "plasma frequency and Fermi velocity", "method": {"name": "r²SCAN", "program": "The DFT code and BoltzTraP2 26.3.1", "known_error": "In our tests on 28 metals, its plasma frequencies missed the measured ones by 13% in the median and were mostly too high, most of all in the magnets Fe and FeSn, at 1.7 and 2.6 times the measured."}, "notes": ["BoltzTraP2 interpolated the bands from 784 irreducible k-points. The sums over the Fermi surface are at 300 K, without spin–orbit coupling. The plasma frequency is Drude's, unscreened. All electrons are taken to have one mean free path λ, which isn't calculated. Correlations that make electrons heavier are left out."], "structure": {"cell": {"a": 6.974, "c": 3.462}, "sites": [["Mg", "2a", 0, 0, 0], ["Ni", "8i", 0.1764, 0.5724, 0], ["P", "4f", 0.2692, 0.2692, 0]], "relaxed_in": "r²SCAN", "starting_structure": "a calculated one, made by putting other elements into a structure from the Materials Project or the Crystallography Open Database and relaxing it with the learned potential PET-OMat"}, "values": {"plasma_frequency_eV": 3.71, "rms_fermi_velocity_1e5_m_per_s": 3.8, "resistivity_times_mean_free_path_1e-16_ohm_m2": 15.2, "lowest_plasma_frequency_eV": 3.35, "highest_plasma_frequency_eV": 4.35, "resistivity_times_mean_free_path_along_best_axis_1e-16_ohm_m2": 12.2, "resistivity_times_mean_free_path_along_worst_axis_1e-16_ohm_m2": 17.3}, "ground_state": {"method": "r²SCAN", "program": "dft", "energy_above_hull_meV_per_atom": 0, "magnetic_order": "none"}, "notes_on_the_results": {"notes": ["The plasma frequency is 3.35 eV in the ab plane and 4.35 along c, with a root mean square of 3.71. On their own k-mesh, these sums have 0.44 states per eV and atom at the Fermi level.", "The resistivity times λ is 17.3 × 10⁻¹⁶ Ω m² in the ab plane and 12.2 along c, with a harmonic mean of 15.2."]}, "run_times": {"this_property": ["r²SCAN single point with band energies (14 atoms, 252 k-points, bands at 60 k-points): 20 s on 4 vCPUs (AMD EPYC).", "r²SCAN single point with band energies, 6 runs (14 atoms, 252 k-points): from 11 s (bands at 130 k-points) to 18 s (bands at 784 k-points) on 16 vCPUs (AMD EPYC), summing to 91 s.", "BoltzTraP2, band interpolation and Boltzmann transport, 4 runs (14 atoms, 8 bands): from 3 s (60 irreducible k-points) to 8 s (784 irreducible k-points) on 4 vCPUs (AMD EPYC), summing to 18 s.", "Together these used 27 vCPU-minutes."]}}